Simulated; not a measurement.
{"formula": "Y2Ga12Al", "space_group": "P4/nbm", "property": "orbital make-up of the electronic states", "method": {"name": "r²SCAN, with Löwdin's projections of the states", "program": "our DFT code", "known_error": "In our tests on 61 crystals, our DFT code and VASP agreed within 0.05 eV on a centre and 1 point on a share nine times in ten, but another choice of orbitals often changes a share by 10 to 60% of itself, and typically moves a centre by 0.1 eV, or by 0.3 for an early metal's d and 0.7 for a metal's p."}, "notes": ["Our DFT code projects the states on free atoms' orbitals, made orthogonal by Löwdin's method, and our own script averages over energy, so counts and shares are approximate.", "A shell's centre is the mean energy of the middle 80% of its filled states, over all its element's atoms, and its marks are the means around their 10% and 90% points. Its count includes its share of the bonds, so a formally empty shell has one too.", "Energies are from the Fermi level, and states are counted down to −17 eV. A shell may have gaps between its marks, so its centre is a mean and needn't be a level. Weight in a distant band can pull a mark far out, and the centre too.", "Densities of states are of both spins, and are converged to about 5%, except beside narrow peaks and in dips. Those at the Fermi level are averaged over about 0.1 eV, so beside a steep edge they take in its tail.", "The rest of the states lies in shells that aren't named, such as most elements' outer s, or in no orbital, as between the atoms. Most metals' empty p shells aren't projected on, so their neighbours' counts and shares take in part of that weight.", "The d shell of Y is wide enough to take in part of the neighbours' states, so its weight in the filled states and at the Fermi level can be too high."], "values": {"filled_shells": {"Y 4d": {"electrons_per_atom": 2.1, "centre_eV": -2.61, "lower_mark_eV": -7.5, "upper_mark_eV": -0.5}, "Ga 4s": {"electrons_per_atom": 1.1, "centre_eV": -6.53, "lower_mark_eV": -10.4, "upper_mark_eV": -1.7}, "Ga 4p": {"electrons_per_atom": 2.1, "centre_eV": -3.98, "lower_mark_eV": -8.9, "upper_mark_eV": -1.0}, "Al 3p": {"electrons_per_atom": 2.0, "centre_eV": -4.26, "lower_mark_eV": -9.1, "upper_mark_eV": -1.2}}, "states_at_the_fermi_level_per_eV_per_atom": 0.17, "mean_states_per_eV_per_atom_in_ranges_from_the_fermi_level": {"−1.5 to 0 eV": 0.33, "−0.3 to 0 eV": 0.17, "0 to 0.3 eV": 0.28, "0 to 1.5 eV": 0.37}, "shares_at_the_fermi_level_percent": {"Ga 4p": 51, "Ga 4s": 21, "Y 4d": 20, "Al 3p": 3, "the rest": 5}, "states_at_the_fermi_level_per_eV_per_atom_of_its_element": {"Y 4d": 0.25, "Ga 4s": 0.044, "Ga 4p": 0.11, "Al 3p": 0.08}}, "structure": {"origin_choice": 2, "cell": {"a": 5.821, "c": 16.803}, "sites": [["Y", "4h", 0.75, 0.25, 0.275], ["Ga", "4g", 0.25, 0.25, 0.2015], ["Ga", "4g", 0.25, 0.25, 0.3469], ["Ga", "8m", 0.0008, 0.9992, 0.1052], ["Ga", "8m", 0.0692, 0.9308, 0.5666], ["Al", "2c", 0.75, 0.25, 0]], "relaxed_in": "r²SCAN", "starting_structure": "a calculated one from the Alexandria database"}, "ground_state": {"method": "r²SCAN", "program": "our DFT code", "energy_above_hull_meV_per_atom": 49, "magnetic_order": "none"}, "notes_on_the_results": {"notes": ["Within 1.5 eV of the Fermi level the density of states, per eV and atom and averaged over about 0.1 eV, is highest (0.51) at the upper end of that range. Within 1.5 eV of the Fermi level it is lowest (0.15) at −0.10 eV."]}, "run_times": {"this_property": ["Our DFT code, r²SCAN single point with density of states (30 atoms, 108 k-points, 484-point k-mesh for the density of states): 90 s on 16 vCPUs (Intel Xeon)."]}}